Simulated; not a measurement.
{"formula": "MoSeS", "space_group": "P6_3mc", "property": "orbital make-up of the electronic states", "method": {"name": "r²SCAN+rVV10, with Löwdin's projections of the states", "program": "our DFT code", "known_error": "In our tests on 61 crystals, our DFT code and VASP agreed within 0.05 eV on a centre and 1 point on a share nine times in ten, but another choice of orbitals often changes a share by 10 to 60% of itself, and typically moves a centre by 0.1 eV, or by 0.3 for an early metal's d and 0.7 for a metal's p."}, "notes": ["Our DFT code projects the states on free atoms' orbitals, made orthogonal by Löwdin's method, and our own script averages over energy, so counts and shares are approximate.", "A shell's centre is the mean energy of the middle 80% of its filled states, over all its element's atoms, and its marks are the means around their 10% and 90% points. Its count includes its share of the bonds, so a formally empty shell has one too.", "Energies are from the valence-band top, and states are counted down to −17 eV. A shell may have gaps between its marks, so its centre is a mean and needn't be a level. Weight in a distant band can pull a mark far out, and the centre too.", "The shares of the highest filled and the lowest empty state are means over any states that are degenerate with them. Those within 0.3 eV can differ, since a flatter band nearby can outweigh that state.", "The rest of the states lies in shells that aren't named, such as most elements' outer s, or in no orbital, as between the atoms. Most metals' empty p shells aren't projected on, so their neighbours' counts and shares take in part of that weight.", "These states are calculated without spin–orbit coupling, which would split Se 4p."], "caution": "The crystal's structure or ground state is in some doubt; see the notes after the results.", "values": {"filled_shells": {"Mo 4d": {"electrons_per_atom": 5.2, "centre_eV": -3.37, "lower_mark_eV": null, "upper_mark_eV": -1.1}, "Se 4p": {"electrons_per_atom": 4.2, "centre_eV": -3.7, "lower_mark_eV": -6.1, "upper_mark_eV": -1.7}, "S 3p": {"electrons_per_atom": 4.3, "centre_eV": -3.86, "lower_mark_eV": -6.0, "upper_mark_eV": -1.6}}, "shares_within_0.3_eV_of_the_valence_band_top_percent": {"Mo 4d": 58, "S 3p": 25, "Se 4p": 11, "the rest": 6}, "shares_within_0.3_eV_of_the_conduction_band_bottom_percent": {"Mo 4d": 65, "Se 4p": 18, "S 3p": 11, "the rest": 7}, "shares_of_the_highest_filled_state_percent": {"Mo 4d": 60, "S 3p": 23, "Se 4p": 10, "the rest": 7}, "shares_of_the_lowest_empty_state_percent": {"Mo 4d": 57, "Se 4p": 22, "S 3p": 14, "the rest": 7}}, "structure": {"cell": {"a": 3.238, "c": 12.733}, "sites": [["Mo", "2b", "1/3", "2/3", 0], ["Se", "2b", "1/3", "2/3", 0.367], ["S", "2b", "1/3", "2/3", 0.6195]], "relaxed_in": "r²SCAN+rVV10", "starting_structure": "a calculated one from the Open Quantum Materials Database"}, "ground_state": {"method": "r²SCAN+rVV10", "program": "our DFT code", "energy_above_hull_meV_per_atom": 6, "magnetic_order": "none"}, "notes_on_the_results": {"notes": ["Part of Mo 4d lies far down, among the s bands, which pull its lower mark down to −8.2 eV, so that isn't given as a value.", "The remaining notes are on the crystal's structure and ground state.", "At its size, the gap in r²SCAN+rVV10 is typically 20 to 40% too narrow, by our tests, and can be under half the real one."]}, "run_times": {"this_property": ["Our DFT code, r²SCAN+rVV10 single point with density of states (6 atoms, 300 k-points, 2,000-point k-mesh for the density of states): 9 s on 16 vCPUs (AMD EPYC)."]}}